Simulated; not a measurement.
{"formula": "La3Si2O7Cl3", "space_group": "P2_1", "property": "piezoelectric response", "method": {"name": "r²SCAN, from the Berry phases and stresses of strained cells, the Born charges and the vibrations at Γ, at 0 K", "program": "dft", "known_error": "In our tests of r²SCAN on three crystals like wurtzite, d₃₃ was 2 to 20% from the measured one, and a soft crystal's coefficients, or those whose electrons' and atoms' parts largely cancel, can be much further off."}, "notes": ["The coefficients are the independent ones of one domain, in Voigt's notation, with x along a and y in the plane of a and b. e is for a held strain, and d for a free crystal. Both change sign in the inverted crystal.", "The remaining notes are on the crystal's structure and ground state.", "The gap in r²SCAN is typically 20 to 30% too narrow, by our tests."], "caution": "Some of these results are doubtful; see the notes after them.", "structure": {"cell": {"a": 5.382, "b": 12.168, "c": 7.929, "beta": 108.82}, "sites": [["La", "2a", 0.0229, 0, 0.4213], ["La", "2a", 0.2878, 0.9745, 0.9707], ["La", "2a", 0.4359, 0.2535, 0.2999], ["Si", "2a", 0.217, 0.6611, 0.9347], ["Si", "2a", 0.3903, 0.5494, 0.3156], ["O", "2a", 0.0884, 0.1226, 0.129], ["O", "2a", 0.1008, 0.5075, 0.3072], ["O", "2a", 0.2698, 0.7876, 0.9021], ["O", "2a", 0.359, 0.5935, 0.811], ["O", "2a", 0.377, 0.6219, 0.1381], ["O", "2a", 0.4125, 0.9487, 0.6966], ["O", "2a", 0.4474, 0.1112, 0.5031], ["Cl", "2a", 0.0122, 0.75, 0.4937], ["Cl", "2a", 0.1593, 0.3743, 0.9405], ["Cl", "2a", 0.4583, 0.8803, 0.3362]], "relaxed_in": "r²SCAN", "starting_structure": "a measured one from the Crystallography Open Database"}, "values": {"largest_longitudinal_e_C_per_m2": 0.66, "largest_longitudinal_d_pC_per_N": 4.8, "largest_shear_d_pC_per_N": 8.3, "size_of_hydrostatic_d_pC_per_N": 5.5, "largest_longitudinal_g_mV_m_per_N": 37.4, "largest_thickness_coupling_k2_percent": 2.4, "largest_shear_thickness_coupling_k2_percent": 2.3, "largest_clamped_film_e31f_C_per_m2": 0.3, "largest_harvesting_figure_GPa": 0.74, "e_C_per_m2": {"e14": 0.13, "e16": -0.21, "e21": -0.39, "e22": -0.55, "e23": -0.45, "e25": 0.11, "e34": -0.27, "e36": 0.16}, "d_pC_per_N": {"d14": 2.4, "d16": -5.0, "d21": -0.9, "d22": -3.1, "d23": -1.4, "d25": 2.2, "d34": -5.5, "d36": 3.6}, "elastic_constants_GPa": {"C11": 145, "C12": 56.3, "C13": 59.6, "C22": 133, "C23": 53.0, "C33": 155, "C44": 46.9, "C55": 48.4, "C66": 40.6, "C15": 2.5, "C25": -3.3, "C35": -1.3, "C46": -3.1}}, "ground_state": {"method": "r²SCAN", "program": "dft", "energy_above_hull_meV_per_atom": 0, "magnetic_order": "none"}, "notes_on_the_results": {"notes": ["The longitudinal e is largest in size along (x, y, z) = (−0.41, 0.76, 0.51), at −0.66 C/m². Of that, +0.08 comes from the electrons with the atoms held, and −0.74 from the atoms' shifts.", "A plate's most nearly longitudinal thickness vibration has a coupling k² of up to 2.4%, with the plate's normal along (x, y, z) = (−0.36, 0.81, 0.46). Along it, the static permittivity with the cell held is 14.0, and the stiffness against stretching is 144 GPa. A shear thickness vibration's k² is up to 2.3%, with the normal along (x, y, z) = (−0.63, 0.00, 0.78). Its motion is along (x, y, z) = (0.00, 1.00, 0.00), with an e of 0.39 C/m² in size and a stiffness at zero field of 47.4 GPa. The static permittivity along that normal is 15.1.", "In a film that its substrate holds in the plane, the transverse coefficient e₃₁,f, which is the charge on its faces for a stretch in the plane, is up to 0.30 C/m² in size, with the film's normal along b. With that normal, e₃₁,f is −0.30 C/m² for a stretch along (x, y, z) = (−0.58, 0.00, 0.81), against −0.09 for one across that. Of the −0.30, +0.01 comes from the electrons with the atoms held, and −0.31 from the atoms' shifts, to which the vibration at 118 cm⁻¹ (48% Cl, 31% La and 17% O, by kinetic energy) gives −0.20. The harvesting figure e₃₁,f²/ε is up to 0.74 GPa, with the normal along b, where the film's relative permittivity is 13.7.", "In size, the largest longitudinal d is 4.8 pC/N, along (x, y, z) = (−0.48, 0.69, 0.54). The largest voltage coefficient g of a plate with electrodes on its faces, which is d over the free crystal's permittivity, both along its normal, is 37.4 mV m/N, along (x, y, z) = (−0.44, 0.71, 0.55). The largest shear coefficient of any cut is 8.3 pC/N in size, with the field along (x, y, z) = (−0.68, 0.00, 0.74), and the shear in a plane that contains the field. The hydrostatic coefficient, which is the polarisation that an equal pressure on all sides gives, is 5.5 pC/N in size. For a field along the polar axis, in whichever sense gives the larger result, the least of the three principal strain coefficients is 0.1 pC/N. That is no further from zero than its error of 0.8 pC/N, so its sign isn't settled."]}, "run_times": {"this_property": ["r²SCAN DFPT Γ-point phonons, permittivity and Born charges with their ground state (30 atoms, 24 k-points, further k-points of its own for the field's response): 2.5 min on 16 vCPUs (AMD EPYC).", "r²SCAN single point with Berry-phase polarisation, 9 runs (30 atoms, 40 k-points): 14 to 19 s each on 16 vCPUs (AMD EPYC), summing to 2.5 min.", "Together these used 80 vCPU-minutes."]}}